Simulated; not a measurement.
{"formula": "Ca4Pt", "space_group": "I4_1/amd", "property": "Bader charges", "method": {"name": "r²SCAN, with Bader's analysis of the density", "program": "our DFT code", "known_error": "In our tests on over 100 crystals, our DFT code's and VASP's mean charges of an element differed by 0.01 e in the median, and by about 0.3 e at most, in perchlorates, where our DFT code's match a calculation with all the electrons."}, "notes": ["A Bader charge is not an oxidation state: in a salt it's usually smaller, and in an alloy it also counts how the atoms share the space.", "Our own script averages the atoms' charges, and gives any maximum of the density on a bond between two like atoms of a non-metal or metalloid to those atoms.", "Electrons between the atoms, as in an electride, count as an atom's unless the density has a maximum there.", "The values leave out spin–orbit coupling."], "structure": {"origin_choice": 2, "cell": {"a": 9.166, "c": 8.232}, "sites": [["Ca", "16h", 0, 0.0528, 0.198], ["Pt", "4a", 0, 0.75, 0.125]], "relaxed_in": "r²SCAN", "starting_structure": "a calculated one, made by putting other elements into a structure from the Materials Project or the Crystallography Open Database and relaxing it with the learned potential PET-OMat"}, "values": {"mean_charges_e": {"Ca": 0.97, "Pt": -3.31}, "mean_basin_volumes_Å3": {"Ca": 24.6, "Pt": 62.5}, "electrons_outside_the_atoms_per_formula_unit": 0.59}, "ground_state": {"method": "r²SCAN", "program": "our DFT code", "energy_above_hull_meV_per_atom": 11, "magnetic_order": "none"}, "notes_on_the_results": {"notes": ["The density has maxima away from the nuclei, whose 0.59 electrons per formula unit belong to no atom.", "The basins leave out 7% of the cell, where the density is under 0.001 electrons per bohr³ or belongs to no atom."]}, "run_times": {"this_property": ["Our DFT code, r²SCAN single point with Bader charges (10 atoms, 256 k-points): 31 s on 4 vCPUs (AMD EPYC)."]}}